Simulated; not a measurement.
{"material": "amorphous SiO₂/largely crystalline HfO₂ with an oxide layer of 75% Ti and 25% Be", "family": "dipole layers between amorphous silica and largely crystalline hafnia", "design": {"dopant": "Ti", "codopant": "Be", "share": 25}, "added_cations_1e14_per_cm2": {"Be": 1.81, "Ti": 5.44}, "method": "Learned potentials made this structure. NEP89 quenched the two films, and PET-MAD relaxed them, and then, with every mass set to 25 u, melted the middle of the stack at 5000 K, held it at 3200 K for 4.5 ps, cooled it to 1400 K in 9 ps and then to 100 K, and relaxed it. r²SCAN at 500 eV (PAW, Γ point, dipole correction) then relaxed it for up to 12 steps, towards 0.12 eV/Å. Atoms tagged 0 stayed where the potentials put them, and those tagged 2 moved as one body. The undoped stacks' and crystalline oxides' values were calculated beforehand in the DFT code, with the same PAW files. A threshold shift is the vacuum step of a blank, which is the same stack with a layer of HfO₂, less this stack's.", "check_against_measurements": "This method missed its check: for six elements, differences between mean shifts were 0.32 V off, where 0.25 was allowed and predicting no change gives 0.44. That supports a large change's direction, and not its size. The other quantities are unchecked. No measured shift was compared for Be. Measured with Ti alone, in other stacks: about +0.25 V for 1 nm of its oxide (Maeng et al., Applied Physics Letters 96, 082905, 2010).", "limits": "There is no silicon channel, gate metal or fixed charge, and the layer was put at the interface by hand. The potentials have no explicit long-range electrostatics. PET-MAD's energies favour large dipoles more than r²SCAN's do, so it probably exaggerates differences between layers. The slab's free faces can set its gap. The melt's height is fixed by an assumed volume for each oxide, which the added thickness mostly repeats.", "note": "This is one small glass. Its step scatters from glass to glass by 0.6 to 1.2 V, depending on the layer, so only the mean of many is a prediction. A state's shares are as the DFT code divides it among the atoms, and another division would give other shares.", "zero_of_the_shifts": "The blank only adds HfO₂ to HfO₂, which should shift nothing, yet its vacuum step lies 0.26 ± 0.05 V from that of the stack with no layer, for an unknown cause. So the zero of these shifts is unsure by about that much, and those from the blank were mostly more negative than the measured ones. This layer's mean shift is negative from the blank and positive from the stack with no layer, so the calculation doesn't show which way it moves a threshold.", "threshold_shift_of_all_cells_V": {"mean": -0.066, "standard_error": 0.066, "cells": 126, "mean_from_the_stack_with_no_layer": 0.199}, "r2SCAN": {"vacuum_step_hafnia_less_silica_eV": -1.382, "slab_gap_eV": 3.191, "highest_filled_state_shares": {"Si": 0.0, "O": 0.95, "Hf": 0.05, "Be": 0.0, "Ti": 0.0}, "lowest_empty_state_shares": {"Si": 0.0, "O": 0.22, "Hf": 0.06, "Be": 0.0, "Ti": 0.72}, "threshold_shift_V": -0.701, "largest_force_left_eV_per_angstrom": 0.049, "dopants": {"Be": {"effective_coordination_number": 2.86, "oxygen_bond_angstrom": 1.576, "share_of_its_oxygens_on_Si": 0.67, "share_of_its_oxygens_on_Hf": 0.17}, "Ti": {"effective_coordination_number": 4.22, "oxygen_bond_angstrom": 1.862, "share_of_its_oxygens_on_Si": 0.36, "share_of_its_oxygens_on_Hf": 0.6}}, "Si_O_Si_bridges": 40, "oxygens_on_one_Si": 16, "O_O_bonds": 0}, "structure_from_the_learned_potentials": {"cell_angstrom": [10.5, 10.5, 29.0], "elements": "Si Si Si O O Si O Si O O O O O Si O Si O Si O O O Si O O Si O O O O O Si Si Si O Si Si O Si O O O O Si O Si O O O O O Si Si O O O Si Si O O O Si O O Si O O O O O O O O Hf O O O Hf O O O O O O O O O O O Hf Hf O O O O Hf O Hf Hf Hf Hf Hf O O O O Hf O Hf O Hf Hf O O O O Hf O O Hf O Hf Hf Hf O O Hf Hf O Hf Hf O O O O Hf O O O O O O O O O O O O O O Be Ti O Ti O O Ti O O Be Ti Ti O O Ti O O", "tags": "1000001001111010101000100000111111001100000110100011111111101111011010001222122122122221111112211121212112121222112111222112211122122121112212211111111111111111111111", "positions_angstrom": [[6.034, 7.359, 14.084], [4.351, 6.326, 9.04], [2.448, 8.462, 8.191], [2.838, 4.144, 6.351], [7.627, 9.33, 5.493], [5.653, 1.527, 7.94], [5.164, 0.752, 9.273], [7.677, 0.293, 6.187], [6.146, 0.677, 6.621], [8.735, 1.847, 12.638], [9.24, 6.832, 12.137], [3.889, 6.546, 10.595], [2.642, 8.551, 12.062], [7.079, 5.138, 6.293], [8.442, 9.611, 11.803], [1.261, 4.443, 6.6], [1.736, 4.013, 10.865], [0.442, 7.311, 6.541], [4.803, 9.022, 10.756], [1.574, 8.473, 6.807], [0.241, 3.421, 5.799], [9.214, 2.897, 6.116], [8.185, 4.444, 12.31], [8.537, 1.519, 5.457], [8.112, 7.9, 6.123], [5.745, 7.101, 8.881], [7.882, 7.853, 7.744], [10.353, 6.924, 7.992], [9.677, 4.548, 10.303], [0.503, 10.212, 11.466], [0.194, 7.594, 9.435], [9.586, 10.042, 10.674], [8.777, 5.562, 11.264], [0.838, 6.342, 10.212], [7.291, 6.694, 8.733], [4.309, 4.074, 7.029], [9.809, 7.839, 15.937], [10.083, 6.315, 16.308], [3.362, 9.729, 8.539], [4.557, 2.524, 7.342], [8.149, 4.062, 5.732], [8.451, 0.153, 7.605], [8.473, 1.536, 8.474], [9.536, 8.634, 9.851], [4.104, 10.222, 9.884], [7.405, 5.312, 7.885], [1.439, 8.6, 9.414], [3.285, 7.091, 8.105], [7.002, 2.208, 8.543], [9.685, 7.836, 5.689], [4.049, 7.823, 11.614], [9.126, 3.36, 13.085], [7.785, 6.322, 10.207], [3.017, 3.355, 13.26], [6.477, 5.94, 14.762], [2.07, 10.094, 11.935], [2.033, 0.814, 14.857], [9.14, 0.897, 9.864], [0.219, 3.705, 12.952], [4.376, 4.826, 8.464], [1.793, 4.111, 12.519], [7.316, 8.185, 13.559], [1.098, 2.125, 14.905], [0.722, 4.757, 9.819], [0.984, 4.418, 8.22], [2.995, 0.388, 10.855], [2.305, 0.338, 13.348], [9.368, 2.627, 7.714], [7.274, 4.566, 19.754], [7.318, 6.586, 5.559], [1.026, 5.926, 5.963], [5.529, 4.662, 6.104], [1.532, 9.938, 19.389], [3.659, 6.393, 21.721], [6.147, 1.147, 23.48], [3.66, 9.893, 21.723], [6.001, 2.958, 19.212], [6.189, 6.394, 21.523], [0.942, 6.389, 21.544], [4.921, 6.158, 17.653], [6.146, 4.644, 23.477], [3.347, 1.139, 23.541], [9.621, 2.957, 18.121], [8.586, 8.141, 23.543], [0.901, 4.64, 23.5], [6.146, 8.15, 23.473], [8.916, 2.886, 21.729], [10.321, 6.402, 17.941], [6.039, 9.975, 19.325], [3.933, 7.895, 17.058], [1.483, 3.553, 17.361], [2.234, 4.618, 19.523], [4.816, 4.685, 19.768], [6.188, 9.9, 21.519], [2.198, 6.39, 23.124], [7.359, 1.442, 19.094], [1.26, 6.473, 19.466], [8.692, 4.834, 18.451], [10.034, 1.138, 22.024], [10.41, 3.096, 16.07], [7.439, 9.891, 23.108], [5.192, 8.143, 19.954], [0.943, 9.891, 21.543], [4.349, 2.883, 17.912], [10.203, 4.695, 19.89], [2.198, 2.889, 23.123], [5.381, 8.298, 15.29], [10.031, 4.638, 22.026], [10.113, 7.936, 19.92], [7.439, 6.391, 23.11], [2.198, 9.89, 23.124], [8.916, 9.889, 21.727], [2.91, 7.553, 15.337], [5.795, 8.704, 17.693], [6.191, 2.889, 21.521], [0.948, 3.004, 19.307], [6.739, 0.439, 14.395], [2.476, 6.559, 17.762], [7.439, 2.887, 23.11], [3.346, 8.14, 23.54], [4.778, 4.643, 22.004], [3.393, 4.682, 17.812], [6.011, 6.35, 19.378], [0.943, 2.884, 21.541], [3.662, 2.892, 21.725], [9.054, 0.823, 18.331], [6.45, 9.852, 16.066], [3.202, 9.697, 17.915], [4.776, 8.144, 22.002], [4.779, 1.143, 22.004], [8.902, 5.191, 16.384], [0.902, 8.142, 23.501], [8.585, 4.637, 23.541], [2.254, 1.346, 18.902], [10.032, 8.141, 22.026], [6.95, 3.845, 17.33], [10.381, 1.1, 19.843], [5.542, 3.43, 14.804], [0.903, 1.142, 23.501], [8.589, 1.137, 23.542], [7.829, 6.801, 18.535], [8.916, 6.39, 21.732], [3.345, 4.642, 23.539], [4.917, 1.117, 19.851], [3.401, 4.69, 15.591], [0.011, 9.629, 18.033], [9.46, 10.102, 14.261], [8.691, 3.409, 14.689], [1.324, 10.046, 15.604], [3.992, 3.641, 14.454], [2.351, 5.974, 14.786], [3.324, 1.162, 15.812], [10.091, 9.749, 15.896], [0.68, 5.478, 15.476], [8.05, 9.496, 19.317], [8.13, 0.277, 13.297], [2.215, 8.163, 19.82], [2.022, 5.673, 13.032], [8.389, 8.045, 12.471], [3.732, 1.081, 17.59], [9.058, 8.251, 18.496], [5.546, 0.598, 17.348], [9.772, 1.192, 16.459], [6.922, 4.256, 15.455], [4.902, 7.277, 12.891], [8.263, 9.747, 16.868]]}, "structure_after_r2SCAN": {"cell_angstrom": [10.5, 10.5, 29.0], "elements": "Si Si Si O O Si O Si O O O O O Si O Si O Si O O O Si O O Si O O O O O Si Si Si O Si Si O Si O O O O Si O Si O O O O O Si Si O O O Si Si O O O Si O O Si O O O O O O O O Hf O O O Hf O O O O O O O O O O O Hf Hf O O O O Hf O Hf Hf Hf Hf Hf O O O O Hf O Hf O Hf Hf O O O O Hf O O Hf O Hf Hf Hf O O Hf Hf O Hf Hf O O O O Hf O O O O O O O O O O O O O O Be Ti O Ti O O Ti O O Be Ti Ti O O Ti O O", "tags": "1000001001111010101000100000111111001100000110100011111111101111011010001222122122122221111112211121212112121222112111222112211122122121112212211111111111111111111111", "positions_angstrom": [[5.806, 7.443, 14.016], [4.351, 6.326, 9.04], [2.448, 8.462, 8.191], [2.838, 4.144, 6.351], [7.627, 9.33, 5.493], [5.653, 1.527, 7.94], [5.134, 0.78, 9.287], [7.677, 0.293, 6.187], [6.146, 0.677, 6.621], [8.37, 1.871, 12.514], [9.148, 6.837, 12.195], [3.814, 6.553, 10.56], [2.522, 8.57, 12.012], [7.079, 5.138, 6.293], [8.322, 9.582, 11.726], [1.261, 4.443, 6.6], [1.56, 3.95, 10.857], [0.442, 7.311, 6.541], [4.725, 9.044, 10.756], [1.574, 8.473, 6.807], [0.241, 3.421, 5.799], [9.214, 2.897, 6.116], [7.96, 4.485, 12.202], [8.537, 1.519, 5.457], [8.112, 7.9, 6.123], [5.745, 7.101, 8.881], [7.882, 7.853, 7.744], [10.353, 6.924, 7.992], [9.57, 4.597, 10.263], [0.408, 10.226, 11.455], [0.186, 7.597, 9.433], [9.506, 10.032, 10.662], [8.698, 5.603, 11.263], [0.778, 6.334, 10.228], [7.291, 6.694, 8.733], [4.309, 4.074, 7.029], [9.315, 7.964, 15.82], [9.57, 6.424, 16.157], [3.362, 9.729, 8.539], [4.557, 2.524, 7.342], [8.149, 4.062, 5.732], [8.451, 0.153, 7.605], [8.473, 1.536, 8.474], [9.526, 8.638, 9.824], [4.053, 10.259, 9.89], [7.405, 5.312, 7.885], [1.446, 8.581, 9.419], [3.285, 7.091, 8.105], [7.002, 2.208, 8.543], [9.685, 7.836, 5.689], [3.922, 7.844, 11.56], [8.817, 3.355, 12.992], [7.762, 6.421, 10.216], [2.691, 3.304, 13.27], [6.187, 6.023, 14.703], [1.968, 10.114, 11.91], [1.684, 0.831, 14.808], [9.104, 0.905, 9.866], [-0.082, 3.681, 12.884], [4.376, 4.826, 8.464], [1.511, 4.07, 12.5], [7.099, 8.229, 13.443], [0.713, 2.116, 14.819], [0.626, 4.761, 9.796], [0.984, 4.418, 8.22], [2.924, 0.413, 10.854], [2.124, 0.328, 13.349], [9.368, 2.627, 7.714], [6.698, 4.721, 19.602], [7.318, 6.586, 5.559], [1.026, 5.926, 5.963], [5.529, 4.662, 6.104], [0.972, 10.086, 19.297], [2.997, 6.53, 21.576], [5.484, 1.284, 23.335], [2.997, 10.03, 21.578], [5.469, 3.084, 19.102], [5.527, 6.53, 21.378], [0.28, 6.526, 21.399], [4.4, 6.28, 17.519], [5.483, 4.781, 23.332], [2.685, 1.276, 23.396], [9.114, 3.089, 17.949], [7.924, 8.278, 23.398], [0.239, 4.777, 23.355], [5.484, 8.286, 23.328], [8.254, 3.023, 21.584], [9.775, 6.493, 17.794], [5.456, 10.088, 19.191], [3.418, 8.02, 16.988], [1.018, 3.667, 17.266], [1.635, 4.759, 19.443], [4.22, 4.84, 19.628], [5.526, 10.037, 21.374], [1.536, 6.527, 22.979], [6.834, 1.609, 19.032], [0.662, 6.607, 19.347], [8.129, 4.948, 18.276], [9.371, 1.275, 21.879], [10.03, 3.14, 15.946], [6.777, 10.028, 22.963], [4.574, 8.264, 19.799], [0.281, 10.028, 21.398], [3.848, 3.035, 17.803], [9.589, 4.821, 19.754], [1.536, 3.026, 22.978], [5.088, 8.401, 15.146], [9.368, 4.775, 21.881], [9.466, 8.036, 19.781], [6.777, 6.528, 22.966], [1.536, 10.027, 22.979], [8.253, 10.026, 21.582], [2.539, 7.644, 15.23], [5.261, 8.834, 17.555], [5.528, 3.026, 21.376], [0.369, 3.144, 19.192], [6.348, 0.478, 14.221], [1.954, 6.709, 17.694], [6.776, 3.024, 22.965], [2.684, 8.277, 23.395], [4.115, 4.78, 21.859], [2.864, 4.815, 17.77], [5.459, 6.487, 19.245], [0.281, 3.021, 21.396], [2.999, 3.028, 21.58], [8.494, 0.952, 18.207], [5.953, 10.023, 15.943], [2.704, 9.837, 17.908], [4.114, 8.281, 21.857], [4.116, 1.28, 21.859], [8.365, 5.338, 16.214], [0.24, 8.279, 23.356], [7.923, 4.774, 23.396], [1.699, 1.502, 18.833], [9.37, 8.278, 21.881], [6.504, 3.911, 17.206], [9.793, 1.232, 19.713], [5.15, 3.529, 14.738], [0.24, 1.279, 23.356], [7.926, 1.274, 23.397], [7.264, 6.926, 18.37], [8.254, 6.527, 21.586], [2.683, 4.779, 23.394], [4.311, 1.249, 19.69], [2.944, 4.774, 15.528], [-0.519, 9.73, 17.935], [9.104, 10.268, 14.173], [8.36, 3.435, 14.586], [0.933, 10.074, 15.542], [3.606, 3.71, 14.451], [1.919, 6.057, 14.721], [2.924, 1.223, 15.794], [9.674, 9.865, 15.819], [0.207, 5.596, 15.368], [7.46, 9.634, 19.149], [7.758, 0.282, 13.151], [1.581, 8.3, 19.743], [1.713, 5.645, 12.978], [8.248, 8.053, 12.438], [3.237, 1.211, 17.602], [8.472, 8.375, 18.332], [5.07, 0.729, 17.293], [9.382, 1.263, 16.393], [6.564, 4.331, 15.349], [4.71, 7.262, 12.832], [7.763, 9.89, 16.721]]}, "run_times": ["melt and quench of 2 cells with the learned potential PET-MAD, 64 runs (166 atoms): 2,324 to 5,666 s each on 4 vCPUs (AMD EPYC, Intel Xeon).", "r²SCAN relaxation, 128 runs (166 atoms): 115 to 806 s each on 16 vCPUs (AMD EPYC, Intel Xeon).", "HSE06 single point, 4 runs (166 atoms): 637 to 804 s each on 16 vCPUs (AMD EPYC, Intel Xeon)."]}